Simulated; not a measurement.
{"formula": "ErZnTl", "space_group": "P6_3/mmc", "property": "orbital make-up of the electronic states", "method": {"name": "r²SCAN, with Löwdin's projections of the states", "program": "our DFT code", "known_error": "In our tests on 61 crystals, our DFT code and VASP agreed within 0.05 eV on a centre and 1 point on a share nine times in ten, but another choice of orbitals often changes a share by 10 to 60% of itself, and typically moves a centre by 0.1 eV, or by 0.3 for an early metal's d and 0.7 for a metal's p."}, "notes": ["Our DFT code projects the states on free atoms' orbitals, made orthogonal by Löwdin's method, and our own script averages over energy, so counts and shares are approximate.", "A shell's centre is the mean energy of the middle 80% of its filled states, over all its element's atoms, and its marks are the means around their 10% and 90% points. Its count includes its share of the bonds, so a formally empty shell has one too.", "In our tests against measurement (in arXiv:1505.05245 and arXiv:2007.11150), r²SCAN put the d states of Zn and Cd 1.6 to 3.2 eV too high.", "Energies are from the Fermi level, and states are counted down to −17 eV. A shell may have gaps between its marks, so its centre is a mean and needn't be a level. Weight in a distant band can pull a mark far out, and the centre too.", "Densities of states are of both spins, and are converged to about 5%, except beside narrow peaks and in dips. Those at the Fermi level are averaged over about 0.1 eV, so beside a steep edge they take in its tail.", "The rest of the states lies in shells that aren't named, such as most elements' outer s, or in no orbital, as between the atoms. Most metals' empty p shells aren't projected on, so their neighbours' counts and shares take in part of that weight.", "The d shell of Er is wide enough to take in part of the neighbours' states, so its weight in the filled states and at the Fermi level can be too high.", "These states are calculated without spin–orbit coupling, which would split Tl 6p.", "The remaining notes are on the crystal's structure and ground state.", "A real form can lie above another if it is made at high pressure or temperature. DFT can also misrank two forms, as r²SCAN puts rutile above anatase, and hcp Co above bcc.", "Er is calculated as trivalent, with its 4f electrons held in the core, so their moment and levels are left out. Its PAW file is pslibrary's, regenerated with an added f projector that was set by agreement with VASP.", "The ground state's values with spin–orbit coupling are our DFT code's without it, plus the changes that VASP finds in r²SCAN, since our DFT code can't add it with our PAW files that hold 4f electrons in the core."], "caution": "The crystal's structure or ground state is in some doubt; see the notes after the results.", "structure": {"cell": {"a": 4.612, "c": 7.232}, "sites": [["Er", "2a", 0, 0, 0], ["Zn", "2c", "1/3", "2/3", 0.25], ["Tl", "2d", "1/3", "2/3", 0.75]], "relaxed_in": "r²SCAN", "starting_structure": "a calculated one from the Materials Project"}, "values": {"filled_shells": {"Er 5d": {"electrons_per_atom": 2.3, "centre_eV": -2.24, "lower_mark_eV": -7.4, "upper_mark_eV": -0.2}, "Zn 3d": {"electrons_per_atom": 9.9, "centre_eV": -7.59, "lower_mark_eV": -7.9, "upper_mark_eV": -7.3}, "Tl 6s": {"electrons_per_atom": 1.4, "centre_eV": -7.45, "lower_mark_eV": -9.0, "upper_mark_eV": -3.5}, "Tl 6p": {"electrons_per_atom": 3.0, "centre_eV": -2.38, "lower_mark_eV": -5.8, "upper_mark_eV": -0.6}}, "states_at_the_fermi_level_per_eV_per_atom": 0.48, "mean_states_per_eV_per_atom_in_ranges_from_the_fermi_level": {"−1.5 to 0 eV": 0.52, "−0.3 to 0 eV": 0.6, "0 to 0.3 eV": 0.31, "0 to 1.5 eV": 0.36}, "shares_at_the_fermi_level_percent": {"Er 5d": 70, "Tl 6p": 19, "Zn 3d": 1, "Tl 6s": 1, "the rest": 9}, "states_at_the_fermi_level_per_eV_per_atom_of_its_element": {"Er 5d": 1.01, "Zn 3d": 0.015, "Tl 6s": 0.008, "Tl 6p": 0.28}}, "ground_state": {"method": "r²SCAN", "program": "our DFT code", "energy_above_hull_meV_per_atom": 60, "magnetic_order_without_4f_moments": "none"}, "notes_on_the_results": {"notes": ["Within 1.5 eV of the Fermi level the density of states, per eV and atom and averaged over about 0.1 eV, is highest (0.64) at −0.20 eV. It stays above half of that from −2.38 to +0.13 eV, which reaches beyond those 1.5 eV. Within 1.5 eV of the Fermi level it is lowest (0.26) at +0.20 eV.", "The remaining notes are on the crystal's structure and ground state.", "The crystal lies 60 meV per atom above another structure of this formula, one built by analogy with a form of ErZnGa, in space group P6_3mc."]}, "run_times": {"this_property": ["Our DFT code, r²SCAN single point with density of states (6 atoms, 405 k-points, 2,601-point k-mesh for the density of states): 23 s on 4 vCPUs (AMD EPYC)."]}}